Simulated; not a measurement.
{"formula": "Na4CuIn3O8", "space_group": "C2/m", "property": "relaxed structure and formation energy", "method": {"name": "r²SCAN", "program": "dft", "known_error": "On oxides and halides in our tests, it missed measured formation enthalpies by 0.07 eV per atom and volumes by 1% on average. Its competing phases and elements may have used any of our builds. Put on one zero, their energies agreed within 0.13 meV per atom in nine of ten, but about one magnetic run in fifty ended in another state."}, "notes": ["A learned potential took the relaxation's first steps, and DFT finished it. No distortion of lower symmetry was looked for, except any that an order of spins or orbitals brings, so the crystal may be unstable against one.", "The hull is built from a list of measured and predicted phases of these elements, in the same method. Most of those were relaxed by a learned potential and then loosely by DFT, which in a few left the potential's cell as it was.", "In our tests the cohesive energies of 22 transition metals missed by 0.4 eV per atom on average, and a compound carries its elements' errors in proportion.", "A label such as Na1 counts that element's sites, in the structure's order.", "The formation energy is relative to bcc Na, fcc Cu, tetragonal In and O₂ molecules.", "Our list of phases has no other structure of this formula, so none was compared.", "The gap of an oxide of Zn, Cd, In or tetravalent Sn in r²SCAN is often half the real one."], "caution": "Some of these results are doubtful; see the notes after them.", "values": {"formation_energy_eV_per_atom": -1.645, "energy_above_hull_meV_per_atom": 55, "cohesive_energy_eV_per_atom": 4.03, "band_gap_eV": 0.84, "density_g_per_cm3": 5.39, "volume_Å3_per_atom": 12.1, "magnetic_order": "none", "dimensions_of_bonding": 3, "is_polar": false, "nearest_neighbours_Å": {"Cu–O": 1.9, "In–O": 2.13, "Na–O": 2.21}, "neighbours": {"Na1 and Na3": "6 O at 2.32 to 2.61 Å [NaO₆ octahedron, uneven bonds, angles 71 to 109°]", "Na2": "6 O (2 at 2.21 and 4 at 2.60 Å, the nearest two 180° apart) [NaO₆ octahedron, uneven bonds, angles 82 to 98°]", "Cu": "6 O (4 at 1.90 and 2 at 2.63 Å) [CuO₄ square]", "In1 and In2": "6 O at 2.13 to 2.29 Å [InO₆ octahedron, angles 74 to 106°]", "O1": "3 In (2 at 2.18 and 1 at 2.21 Å) and 3 Na (2 at 2.32 and 1 at 2.61 Å)", "O2": "2 In at 2.13 Å, 3 Na (1 at 2.21 and 2 at 2.39 Å) and 1 Cu at 2.63 Å", "O3": "1 Cu at 1.90 Å, 2 In at 2.20 and 2.29 Å and 3 Na (1 at 2.35, 1 at 2.58 and 1 at 2.60 Å)"}, "shortest_distances_of_other_pairs_Å": {"Na–Na": 3.12, "Cu–In": 3.12, "In–In": 3.12, "Na–Cu": 3.23, "Na–In": 3.23}, "lowest_mixture_of_other_formulas": [{"formula": "NaInO2", "space_group": "R-3m", "share_of_atoms": 0.75, "formation_energy_eV_per_atom": -1.88, "structure_is_from": "the Materials Project"}, {"formula": "NaCuO2", "space_group": "C2/m", "share_of_atoms": 0.25, "formation_energy_eV_per_atom": -1.158, "structure_is_from": "the Materials Project"}], "energy_above_that_mixture_meV_per_atom": 55}, "structure": {"cell": {"a": 11.421, "b": 6.231, "c": 6.451, "beta": 122.49}, "sites": [["Na", "2a", 0, 0, 0], ["Na", "2b", 0, 0.5, 0], ["Na", "4e", 0.25, 0.25, 0], ["Cu", "2c", 0, 0, 0.5], ["In", "2d", 0, 0.5, 0.5], ["In", "4f", 0.25, 0.25, 0.5], ["O", "4i", 0.2706, 0, 0.2853], ["O", "4i", 0.2725, 0, 0.7433], ["O", "8j", 0.0143, 0.2185, 0.3093]], "relaxed_in": "r²SCAN", "before_relaxation": {"source": "a calculated one from the Alexandria database", "space_group": "C2/m", "cell": {"a": 11.598, "b": 6.318, "c": 6.548, "beta": 122.33}, "sites": [["Na", "2a", 0, 0, 0], ["Na", "2b", 0, 0.5, 0], ["Na", "4e", 0.25, 0.25, 0], ["Cu", "2c", 0, 0, 0.5], ["In", "2d", 0, 0.5, 0.5], ["In", "4f", 0.25, 0.25, 0.5], ["O", "4i", 0.2707, 0, 0.2852], ["O", "4i", 0.2737, 0, 0.7439], ["O", "8j", 0.0147, 0.2188, 0.3097]]}}, "notes_on_the_results": {"notes": ["Through their 6 O, Na1 and Na3 each share edges with 6 Na, 2 Cu and 4 In, and corners with 6 In. Through its 6 O, Na2 shares edges with 6 Na and 6 In, and corners with 6 Cu. Through its 6 O, Cu shares edges with 6 Na and 6 In, and corners with 6 Na. Through its 6 O, each In shares edges with 6 Na, 2 Cu and 4 In, and corners with 6 Na.", "No moments survive from a start with parallel spins.", "Whether the band gap is direct is left open, since the calculated cell is nearly 4 copies of a smaller one, whose bands it folds together."]}, "run_times": {"relaxation_and_ground_state": ["The learned potential PET-MAD, first guess at the structure, which DFT may not use (16 atoms): 12 s on 4 vCPUs (AMD EPYC).", "r²SCAN single point (16 atoms, 48 k-points, spin-polarised): 18 s on 4 vCPUs (Intel Xeon).", "r²SCAN single point, 2 runs (16 atoms): 10 s (6×6×6 k-mesh) and 11 s (200 k-points) on 16 vCPUs (Intel Xeon).", "r²SCAN relaxation (16 atoms, 120 k-points, 6 steps): 19 s on 16 vCPUs (Intel Xeon).", "r²SCAN single point with band energies, 2 runs (16 atoms, 120 k-points): 8 s (bands at 31 k-points) and 14 s (bands at 165 k-points) on 16 vCPUs (Intel Xeon).", "r²SCAN single point with band energies (16 atoms, 120 k-points, bands at 15 k-points): 17 s on 4 vCPUs (Intel Xeon).", "Together these used 20 vCPU-minutes."]}}